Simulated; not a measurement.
{"formula": "BaNiSc2S4", "space_group": "Cmcm", "property": "band gap under pressure", "method": {"name": "r²SCAN, from cells of slightly less and more volume with the shape and atoms relaxed, at 0 K", "program": "dft", "known_error": "In our tests of r²SCAN on nine mostly stiff crystals without moments, the gap's dE/d ln V was on average 1.0 eV from the measured one and its dE/dP 7 meV per GPa, though a soft crystal's error per GPa can be many times that."}, "caution": "The crystal's structure or ground state is in some doubt; see the notes after the results.", "values": {"gap_slope_with_pressure_meV_per_GPa": -23.5, "gap_slope_with_log_volume_eV": 1.93, "least_direct_gap_slope_with_log_volume_eV": 1.04, "hydrostatic_bulk_modulus_GPa": 82.2}, "structure": {"cell": {"a": 3.816, "b": 12.977, "c": 12.98}, "sites": [["Ba", "4c", 0, 0.1059, 0.25], ["Ni", "4c", 0, 0.8375, 0.25], ["Sc", "8f", 0, 0.3639, 0.0664], ["S", "4a", 0, 0, 0], ["S", "4c", 0, 0.4277, 0.25], ["S", "8f", 0, 0.2629, 0.6093]], "relaxed_in": "r²SCAN", "starting_structure": "a calculated one from the Alexandria database"}, "ground_state": {"method": "r²SCAN", "program": "dft", "energy_above_hull_meV_per_atom": 65, "band_gap_eV": 0.14, "magnetic_order": "none"}, "notes_on_the_results": {"notes": ["With 1% less and more volume (steps of 0.01 in ln V), and the shape and atoms relaxed, the pressure changes by +0.84 and −0.80 GPa, which is a bulk modulus of 82.2 GPa. Each 1% of volume changes a by 0.30%, b by 0.36% and c by 0.34%.", "The r²SCAN gap changes by −20 meV when squeezed and by +19 meV when stretched, so dE/d ln V is 1.93 eV and dE/dP is −23.5 meV per GPa.", "The least direct gap changes by −10 meV when squeezed and by +10 meV when stretched, so its dE/d ln V is 1.04 eV and its dE/dP is −12.6 meV per GPa.", "The remaining notes are on the crystal's structure and ground state.", "In r²SCAN, a gap as narrow as this crystal's is often half the real one, or less."]}, "run_times": {"this_property": ["r²SCAN relaxation in a fixed cell, 6 runs (16 atoms, 180 k-points): from 9 s (3 steps) to 27 s (4 steps) on 16 vCPUs, summing to 1.8 min.", "r²SCAN single point with band energies, 3 runs (16 atoms, 80 k-points): from 8 s (bands at 87 k-points) to 22 s (bands at 121 k-points) on 16 vCPUs, summing to 48 s.", "Together these used 41 vCPU-minutes."]}}